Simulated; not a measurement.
{"formula": "Ba2GaGeTe5", "space_group": "Cmc2_1", "property": "electric field gradients and quadrupole couplings", "method": {"name": "r²SCAN+rVV10", "program": "dft", "known_error": "In our tests on 74 crystals, 83 quadrupole couplings of various elements lay typically 10% from the measured ones, and within 25% four times in five, though small ones can be far off."}, "notes": ["The gradients are for atoms at rest. Vzz is the tensor's principal value of largest size. A coupling is the size of eQVzz/h, for the isotope's tabulated quadrupole moment Q (Stone, IAEA, INDC(NDS)-0833, 2021). A site's number counts its element's sites in the structure's order.", "Spin–orbit coupling is left out, which can move the gradients at and beside Te. In our tests it moved some heavy elements' by next to nothing, and Bi's in Bi₂Se₃ by over half."], "caution": "Some of these results are doubtful; see the notes after them.", "structure": {"cell": {"a": 4.447, "b": 20.724, "c": 13.288}, "sites": [["Ba", "4a", 0, 0.1119, 0], ["Ba", "4a", 0, 0.1247, 0.3862], ["Ga", "4a", 0, 0.4286, 0.2411], ["Ge", "4a", 0, 0.2265, 0.6619], ["Te", "4a", 0, 0.0487, 0.6332], ["Te", "4a", 0, 0.278, 0.0221], ["Te", "4a", 0, 0.3066, 0.3114], ["Te", "4a", 0, 0.3537, 0.691], ["Te", "4a", 0, 0.498, 0.4043]], "relaxed_in": "r²SCAN+rVV10", "starting_structure": "a calculated one from the Alexandria database"}, "values": {"sites": {"Ba1": {"Vzz_1e21_V_per_m2": -6.05, "asymmetry": 0.88, "isotope": "137Ba", "quadrupole_coupling_size_MHz": 34.5, "highest_NQR_line_MHz": 19.4}, "Ba2": {"Vzz_1e21_V_per_m2": 3.93, "asymmetry": 0.36, "isotope": "137Ba", "quadrupole_coupling_size_MHz": 22.5, "highest_NQR_line_MHz": 11.5}, "Ga": {"Vzz_1e21_V_per_m2": 2.29, "asymmetry": 0.88, "Vzz_axis": "at 90° to its shortest bond (to Te)", "isotope": "69Ga", "quadrupole_coupling_size_MHz": 9.48, "highest_NQR_line_MHz": 5.32}, "Ge": {"Vzz_1e21_V_per_m2": -6.26, "asymmetry": 0.03, "isotope": "73Ge", "quadrupole_coupling_size_MHz": 29.7, "highest_NQR_line_MHz": 4.95}, "Te1": {"Vzz_1e21_V_per_m2": -39.1, "asymmetry": 0.82}, "Te2": {"Vzz_1e21_V_per_m2": -37.8, "asymmetry": 0.38}, "Te3": {"Vzz_1e21_V_per_m2": -19.5, "asymmetry": 0.24}, "Te4": {"Vzz_1e21_V_per_m2": 44.7, "asymmetry": 0.2}, "Te5": {"Vzz_1e21_V_per_m2": 35.8, "asymmetry": 0.13}}}, "ground_state": {"method": "r²SCAN+rVV10", "program": "dft", "energy_above_hull_meV_per_atom": 81, "magnetic_order": "none"}, "notes_on_the_results": {"notes": ["By Löwdin's projections, Ga's p orbital along the axis of Vzz holds 0.60 electrons, and the two across it 0.64 each on average. These counts move charge from anions to cations, so they compare only between sites with like neighbours, and to about 0.03 electron. In our tests an imbalance of under 0.2 electron followed the gradient poorly.", "At Ba1, Ba2, Ge, Te1, Te2, Te3, Te4 and Te5, a coarser mesh of k-points may change the gradient by up to a quarter, or by 0.04 × 10²¹ V/m² where it is small.", "Where the asymmetry is near 1, Vzz's sign and axis say little."]}, "run_times": {"this_property": ["r²SCAN+rVV10 single point with electric field gradients, 2 runs (18 atoms): 47 s (160 k-points) and 64 s (360 k-points) on 16 vCPUs (Intel Xeon).", "r²SCAN+rVV10 single point (18 atoms, 160 k-points): 85 s on 16 vCPUs (Intel Xeon).", "Together these used 52 vCPU-minutes."]}}